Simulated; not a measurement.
{"formula": "Cu2AuGa", "space_group": "Pmmn", "property": "relaxed structure and formation energy", "method": {"name": "r²SCAN", "program": "our DFT code", "known_error": "On alloys and other crystals with few anions or none in our tests, it missed measured formation enthalpies by 0.05 eV per atom and volumes by 1.5% on average. Its competing phases and elements may have used any of our builds. Put on one zero, their energies agreed within 0.13 meV per atom in nine of ten, but about one magnetic run in fifty ended in another state."}, "notes": ["A learned potential took the relaxation's first steps, and DFT finished it. No distortion of lower symmetry was looked for, except any that an order of spins or orbitals brings, so the crystal may be unstable against one.", "The values with spin–orbit coupling rest on a further run, with no atom moved. All the others leave it out. In our tests on six compounds, our DFT code and VASP differed by 0.01 eV per atom on average in the coupling's effect on the formation energy.", "The hull is built from a list of measured and predicted phases of these elements, in the same method. Most of those were relaxed by a learned potential and then loosely by DFT, which in a few left the potential's cell as it was.", "In our tests the cohesive energies of 22 transition metals missed by 0.4 eV per atom on average, and a compound carries its elements' errors in proportion.", "The states at the Fermi level are averaged over about 0.1 eV.", "The formation energy is relative to fcc Cu, fcc Au and α-Ga.", "Our list of phases has no other structure of this formula, so none was compared."], "structure": {"origin_choice": 2, "cell": {"a": 4.28, "b": 5.405, "c": 4.773}, "sites": [["Cu", "4e", 0.25, 0.005, 0.1507], ["Au", "2a", 0.25, 0.25, 0.6498], ["Ga", "2b", 0.25, 0.75, 0.6928]], "relaxed_in": "r²SCAN", "before_relaxation": {"source": "a calculated one from the Open Quantum Materials Database", "space_group": "Pmmn", "origin_choice": 2, "cell": {"a": 4.334, "b": 5.454, "c": 4.823}, "sites": [["Cu", "4e", 0.25, 0.0047, 0.151], ["Au", "2a", 0.25, 0.25, 0.651], ["Ga", "2b", 0.25, 0.75, 0.6892]]}}, "values": {"formation_energy_eV_per_atom": -0.116, "energy_above_hull_meV_per_atom": 6, "cohesive_energy_eV_per_atom": 3.63, "band_gap_eV": 0.0, "states_at_fermi_level_per_eV_per_atom": 0.3, "unenhanced_sommerfeld_coefficient_mJ_per_K2_per_mol_of_atoms": 0.71, "density_g_per_cm3": 11.84, "volume_Å3_per_atom": 13.8, "magnetic_order": "none", "formation_energy_with_spin_orbit_eV_per_atom": -0.127, "band_gap_with_spin_orbit_eV": 0.0, "states_at_fermi_level_with_spin_orbit_per_eV_per_atom": 0.3, "dimensions_of_bonding": 3, "is_polar": false, "nearest_neighbours_Å": {"Cu–Cu": 2.58, "Cu–Ga": 2.58, "Au–Ga": 2.69}, "neighbours": {"Cu": "4 Cu (2 at 2.58, 1 at 2.65 and 1 at 2.76 Å), 4 Ga (1 at 2.58, 2 at 2.63 and 1 at 2.93 Å) and 4 Au (2 at 2.72 and 2 at 2.73 Å) [anticuboctahedron]", "Au": "4 Ga (2 at 2.69 and 2 at 2.71 Å) and 8 Cu (4 at 2.72 and 4 at 2.73 Å) [anticuboctahedron]", "Ga": "8 Cu (2 at 2.58, 4 at 2.63 and 2 at 2.93 Å) and 4 Au (2 at 2.69 and 2 at 2.71 Å) [anticuboctahedron]"}, "shortest_distances_of_other_pairs_Å": {"Au–Au": 3.73, "Ga–Ga": 3.91}, "lowest_mixture_of_other_formulas": [{"formula": "Cu3Au", "space_group": "Pm-3m", "share_of_atoms": 0.333, "formation_energy_eV_per_atom": -0.041, "structure_is_from": "the Materials Project"}, {"formula": "AuGa", "space_group": "Pnma", "share_of_atoms": 0.333, "formation_energy_eV_per_atom": -0.219, "structure_is_from": "the Materials Project"}, {"formula": "Cu3Ga", "space_group": "P6_3/mmc", "share_of_atoms": 0.333, "formation_energy_eV_per_atom": -0.105, "structure_is_from": "the Materials Project"}], "energy_above_that_mixture_meV_per_atom": 6}, "notes_on_the_results": {"notes": ["The relaxed crystal is itself among the listed phases, one from OQMD.", "No lower state came from starting with parallel spins."]}, "run_times": {"relaxation_and_ground_state": ["The learned potential PET-MAD, first guess at the structure, which DFT may not use (8 atoms): 15 s on 4 vCPUs (AMD EPYC).", "Our DFT code, r²SCAN single point, 5 runs (8 atoms): from 8 s (300 k-points, light settings) to 18 s (784 k-points) on 4 vCPUs (AMD EPYC), summing to 65 s.", "Our DFT code, r²SCAN relaxation, 2 runs (8 atoms): 10 s (360 k-points, 7 steps) and 13 s (784 k-points, 6 steps) on 16 vCPUs (AMD EPYC).", "Our DFT code, r²SCAN single point with band energies (8 atoms, 420 k-points, bands at 325 k-points): 10 s on 16 vCPUs (AMD EPYC).", "Our DFT code, r²SCAN single point with density of states (8 atoms, 216 k-points, 1,728-point k-mesh for the density of states): 13 s on 16 vCPUs (AMD EPYC).", "Our DFT code, r²SCAN+SOC single point with density of states (8 atoms, 216 k-points, 1,728-point k-mesh for the density of states): 30 s on 16 vCPUs (AMD EPYC).", "Together these used 26 vCPU-minutes."]}}